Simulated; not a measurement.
{"formula": "BaSr2SnSe4", "space_group": "Imma", "property": "Bader charges", "method": {"name": "r²SCAN+rVV10, with Bader's analysis of the density", "program": "our DFT code", "known_error": "In our tests on over 100 crystals, our DFT code's and VASP's mean charges of an element differed by 0.01 e in the median, and by about 0.3 e at most, in perchlorates, where our DFT code's match a calculation with all the electrons."}, "notes": ["Sites are numbered by element in the order of the structure's list, and are given only where an element's atoms differ by 0.05 e or more.", "A Bader charge is not an oxidation state: in a salt it's usually smaller, and in an alloy it also counts how the atoms share the space.", "Our own script averages the atoms' charges, and gives any maximum of the density on a bond between two like atoms of a non-metal or metalloid to those atoms.", "The values leave out spin–orbit coupling.", "The remaining notes are on the crystal's structure and ground state.", "The gap in r²SCAN+rVV10 is typically 20 to 30% too narrow, by our tests."], "structure": {"cell": {"a": 8.906, "b": 8.899, "c": 12.582}, "sites": [["Ba", "4a", 0, 0, 0], ["Sr", "4b", 0, 0, 0.5], ["Sr", "4c", 0.25, 0.25, 0.25], ["Sn", "4d", 0.25, 0.25, 0.75], ["Se", "8h", 0, 0.0034, 0.7452], ["Se", "8i", 0.2402, 0.25, 0.5017]], "relaxed_in": "r²SCAN+rVV10", "starting_structure": "a calculated one from the Alexandria database"}, "values": {"mean_charges_e": {"Ba": 1.42, "Sr": 1.5, "Sn": 0.95, "Se": -1.34}, "charges_of_unlike_sites_e": {"Se1": -1.31, "Se2": -1.37}, "mean_basin_volumes_Å3": {"Ba": 26.8, "Sr": 19.8, "Sn": 26.2, "Se": 39.2}}, "ground_state": {"method": "r²SCAN+rVV10", "program": "our DFT code", "energy_above_hull_meV_per_atom": 69, "magnetic_order": "none"}, "run_times": {"this_property": ["Our DFT code, r²SCAN+rVV10 single point with Bader charges (16 atoms, 72 k-points): 47 s on 4 vCPUs (AMD EPYC)."]}}